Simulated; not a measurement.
{"formula": "Ba3Al2Sn2", "space_group": "Immm", "property": "optical response and colour of a metal", "method": {"name": "r²SCAN", "program": "dft", "known_error": "In our tests on 21 metals, its reflectance near 633 nm missed the measured one by 4 percentage points in the median, but by 19 to 28 in copper, TiN and AuAl₂, and in an earlier test by 38 in VN."}, "notes": ["The spectrum is that of independent particles, without local fields or spin–orbit coupling. The free electrons' damping isn't calculated, but taken as 0.1 eV. The transitions between bands are smeared by 0.1 eV, and their lifetimes, which would smooth peaks and dips, are left out.", "A reflectance is a flat surface's at normal incidence, and the colour is that of its mirror reflection in daylight. They and ε are means over polarisations. The film is free-standing and has that mean ε, and the sunlight is AM1.5G. The sphere is far smaller than the wavelength, and a value for a range is a mean over photon energy.", "The lowest plasmon is taken as the first energy at which ε₁ rises through zero with an ε₂ under 2, or under 5 if that zero is sharp. The strongest peak of energy loss can lie far higher. Over 8 eV ε₁ often grazes zero, so the plasmon can be many eV wide, and another zero could have counted. Its energy hasn't been tested against measurement."], "structure": {"cell": {"a": 4.613, "b": 5.286, "c": 20.722}, "sites": [["Ba", "2a", 0, 0, 0], ["Ba", "4j", 0.5, 0, 0.182], ["Al", "4i", 0, 0, 0.4385], ["Sn", "4j", 0.5, 0, 0.3644]], "relaxed_in": "r²SCAN", "starting_structure": "a measured one from the Crystallography Open Database"}, "values": {"unscreened_plasma_energy_of_free_electrons_eV": 1.93, "least_unscreened_plasma_energy_over_polarisations_eV": 0.63, "polarisation_of_plasmon_and_onset": "along a", "lowest_plasmon_eV": 10.2, "interband_onset_eV": 0.31, "reflectance_percent": {"450 nm": 46, "550 nm": 43, "633 nm": 41, "650 nm": 42}, "permittivity_at_633_nm": {"ε1": 7.4, "ε2": 14}, "interband_ε2": {"0.5 eV": 3.7, "0.75 eV": 8.0, "1 eV": 10, "1.25 eV": 11, "1.5 eV": 12, "2 eV": 14, "3 eV": 12, "5 eV": 5.1}, "colour_CIELAB": {"L*": 71, "a*": 0, "b*": -3, "C*": 3}, "sunlight_absorbed_by_an_opaque_piece_percent": 59, "daylight_through_a_10_nm_film_percent": 30, "width_of_hyperbolic_range_eV": 0.19, "absorption_of_a_small_sphere_in_water_um2_per_um3": {"400 to 700 nm": 13, "700 to 1350 nm": 4.2}, "mean_interband_ε2_from_800_to_2500_nm": 9.3}, "ground_state": {"method": "r²SCAN", "program": "dft", "energy_above_hull_meV_per_atom": 0, "magnetic_order": "none"}, "notes_on_the_results": {"notes": ["The free electrons' plasma energy is 1.93 eV (2.6 along a, 2.0 along b and 0.6 along c). The plasmon is given for light polarised along a, where the crystal conducts best. That polarisation's ε₁ first rises through zero at 0.57 eV, but with an ε₂ of 4.7 that is too damped to count as a plasmon. With such a loss a zero counts only if its width is under a fifth of its energy, and this one's is 0.12 eV, which depends on the assumed damping. The lowest zero that is sharp, or has little loss, is the plasmon at 10.20 eV.", "Up to 8 eV, the mean ε₂ of the transitions between bands has a local peak of 16 at 1.8 eV. For light polarised along a, the ε₂ of the transitions between bands first reaches 1 at 0.31 eV. A clear window, in which it stays under 1 just above the plasmon, is looked for only where the plasmon lies under 5 eV.", "At 633 nm, by axis, ε is 5.9 + 20i along a, 7.2 + 7.1i along b and 9.3 + 15i along c. Depending on the polarisation, it reflects 50% along a, 31% along b and 43% along c, a contrast of 19 points.", "Between 0.5 and 5 eV, a small sphere of it in water absorbs with its most prominent peak at 0.54 eV, where its cross-section for each volume is 7.2 μm² per μm³ and ε is −2.5 + 5.1i for the polarisation that absorbs most. By 5 eV that cross-section has risen further, to 103. The sphere's plasmon needs ε₁ near −3.5 and a small ε₂.", "From 0.3 eV, the lowest energy that is looked at, to 0.49 eV the crystal is hyperbolic: ε₁ is negative for one polarisation and positive for another, and in both larger in size than ε₂. The loss matters least at 0.31 eV, where ε is −43 + 21i along a, −28 + 19i along b and 23 + 4.0i along c. Its upper end is set by the negative ε₁, where ε is −6.0 + 6.3i along a."]}, "run_times": {"this_property": ["r²SCAN single point with independent-particle optics (7 atoms, 288 k-points, 82 empty bands): 14 min on 4 vCPUs (AMD EPYC)."]}}